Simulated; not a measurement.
{"film": "amorphous In–Ga oxide (In:Ga = 1:1)", "defect": "a proton", "series": "Protons in whole cells of amorphous In–Ga–Zn oxides, from film to film", "method": "Plane-wave PAW DFT in our DFT code, at the one k-point (¼, ¼, ¼) and at the film's own fixed lattice. r²SCAN found the structures, with the middle of a smooth cutoff at 330 eV in the searches and then at 540 eV. HSE06, DD-PBE0 and HISS are single points at those structures, at 510 eV. DD-PBE0 has 1/ε∞ = 0.275 of exact exchange, by the film's calculated ε∞, and HISS is a double range-separated hybrid. An even number of electrons was relaxed without spin, and then tested for a lower magnetic state in r²SCAN, but not in the hybrids. \"HSE06, relaxed\" has each structure converged again in HSE06. The search alone was at the k-point (½, ½, ½). A site is named by the metals about its O in the perfect film. The proton was relaxed from three starts on every O, and from more on the lower ones, with no anneal of the film. The hydride was relaxed in holes throughout the cell, and again about the lowest. A minimum or a hop wasn't kept if its atoms that move over 0.5 Å are 20 or more, and form a chain across the cell, and so join their own images. A glass can relax for good when it's disturbed. So at low or limiting minima the defect was undone and the film relaxed, and any gain of over 0.05 eV was added back there, and at each minimum that is nearer to that film than to the first. That test can miss a gain, so a low site may still owe some of its depth to one. It can also find a gain that a form hadn't taken, which puts that form too high. At −1, H was also searched throughout the cell as a hydroxyl beside two electrons that metals trap, mostly by drawing two metals together as the O between them made way. That search was at (¼, ¼, ¼), and passed over any form whose undoing left the glass itself lower. Each such form has its own correction for images. It had no hops, so how fast it arises is unknown. Hops between those minima were then tried in rounds, the likeliest to carry the flow first, by nudged elastic bands or from guessed saddles, and each saddle was converged and relaxed down both sides. It gets the lesser of their gains, and lies no lower than either. A converged elastic band also joins its own ends, at its top, and a low one that failed to was run longer, with twice the images. A band can step over a narrow saddle or a gain, or pass through a minimum or a hop that spans the cell, and so may join its ends too low. The search paired only minima whose O lie within 3.5 Å in the perfect film, and tried at most two hops between two O. But the film can shift two O together, so a last stage also allowed pairs whose O lie further apart, and any hop that was guessed to be low. It tried those that were likely to lower the way across, in up to six rounds. The long-range barrier is the top of the lowest way that was found from a site to its own periodic image, over the cell's lowest site, without the zero-point energy. The diffusivity D is that of one defect in equilibrium on the whole periodic network, as the mean of three axes. The search aims at the lowest way in any direction, so D is often that of one channel, which repeats from cell to cell. Rates are from harmonic transition-state theory with quantum modes and no thermal expansion, times Skodje and Truhlar's tunnelling factor for a parabolic barrier. A prefactor is one saddle's rate divided by exp(−barrier/kT), so it includes the zero-point energy, which the barrier leaves out. Every method's rate has r²SCAN's prefactor, in which any other mode within 15 cm⁻¹ of zero counts as 15. The modes are the whole cell's, at the search's settings. A site's share of the time includes its vibrations' free energy, and a rate from the lowest site counts only for that site's share. Only the sites and saddles that matter most were converged at 540 eV, and have their own hybrids and modes. The rest keep the search's energies, moved as those moved on average, though a hybrid can reorder them by a few tenths of an eV. A linear fit of ours, of the hybrids' energies to interatomic distances, then picked any further minima of charge +1 that a hybrid might put under the lowest, and up to three of those were converged too. One was passed over if it lay in another relaxed film, or if its own or a neighbour's undoing showed a gain in r²SCAN, or by that fit one of over half its depth in a hybrid. No value is the fit's. It also picked saddles to converge, where their assumed heights made a hybrid's way across seem too low or too high. A step's free energy is never taken as lower than that of either end. Where unconverged minima more than halved D in that way, the weightiest were converged too. A missed hop would make D too low, and a missed deeper site too high. A real film also has rarer and deeper sites than one cell, and other defects that trap, so fewer defects should move more slowly there. A formation energy has the Fermi level at the same method's conduction edge, with the atoms at rest, counts O from ½O₂ and H from ½H₂, and has Kumagai and Oba's correction for a charge's images, as the mean over the cell's converged structures at that charge. The level is the Fermi level at which the lowest forms that were found at the two charges tie, wherever they lie in the cell. It's counted from that edge, so one in the gap is negative. D at the edge is for the Fermi level at the conduction edge, if the proton freely becomes the cell's lowest hydride or, where that was searched, its lowest hydroxyl beside two trapped electrons, which are assumed not to move. It counts H's own three modes in each. A hydride can in fact hop, which may raise it by several decades where the (+1/−1) level is in the gap, while a lower form at −1 would lower it. In, Ga and Zn count as bonded to O within 2.65, 2.35 and 2.5 Å, and to H within 2.45, 2.2 and 2.25. A bond to O is broken or made if it passes that by 0.15 Å on both sides.", "film's_making": "The film is modelled by 8 cubic, periodic and stoichiometric cells of 180 atoms, with no surface and no hydrogen of their own. A learned potential cooled each from a melt, at 10 K/ps from 1,900 to 700 K, at no pressure. r²SCAN relaxed the cells to zero pressure, though a cube keeps a shear stress of about 1 GPa, and aged them: it put a vacancy (neutral, and +2) or a proton at each O, or a hydride beside each metal atom, relaxed, undid that and relaxed again, and kept any form that was over 0.04 eV lower with no O–O or metal–metal bond. A wider search can still find lower ones. A sputtered or ALD film isn't made so, and its structure may differ.", "known_errors": "In six cells of different compositions, r²SCAN's search went on with more starts at every O and about 70% more hops, but within its limits on which minima it pairs. That moved the barrier by at most 0.04 eV (3%), and D at 300 °C by at most 0.4 of a decade. An anneal by a learned potential, of 32 ps at up to 900 K, then led to a deeper site in two, by 0.12 and 0.18 eV (9 and 15% of the barrier, and about a decade in D), or in all six, by up to 0.5, if changes that span the cell count. In 14 cells the lowest site and the two weightiest saddles were converged again in a cell eight times as large, in r²SCAN at the lower cutoff and with no new search. The heights of 27 saddles moved by 0.12 eV (root mean square; 9% of the mean barrier), and by up to 0.3, while 1 didn't converge. None of those cells was of lowered density. Some of a site's depth in a hybrid may be a gain of the film's that r²SCAN lacks. The remaining tests were of single hops in such films. At the full cutoff and with opposite finite differences, 12 hops' r²SCAN prefactors moved by 0.08 of a decade (root mean square; 20%), but the harmonic approximation itself wasn't tested. At the same structures, 31 r²SCAN barriers differed in VASP by 0.05 eV (root mean square; 6%). Against the RPA at the same structures, 36 barriers of defects with H were on average 12% lower in r²SCAN, and 7 to 8% in HSE06 and DD-PBE0, while HISS's scattered by 12%. For 24 of bare vacancies, the root mean square difference was 5% in HSE06 and DD-PBE0, 10% in r²SCAN and 14% in HISS.", "lab_check": "For H⁺ in crystalline In₂O₃, HSE06's diffusivity at 450 °C was 6 times the measured one, within our bar of 30 times, but its activation energy was 44% (0.21 eV) too high, which misses our bar of 25%. In amorphous InGaZnO₄, HSE06's diffusivity (a geometric mean of eight cells) was off from four measured ones by a factor of 12 (from the logarithms' root mean square), within the bar of 30, being about 12 times too low at 100 °C and 19 times too high at 400. Its activation energy was 54% (0.44 eV) over the slope through those four, which misses the bar of 25%, and the other methods' were 46 to 68% over. The search was widened after the first comparison, in which HSE06 had a factor of 14 and 61%. The four are from one study, by way of a later paper's figure, of films rich in H whose ratio we took to be 1:1:1, and don't lie on one line: deuterium's slope up to 200 °C is 0.89 eV, and H's from 300 °C is 1.29. In crystalline ZnO, where we set no bar as measured slopes disagree, HSE06's diffusivity at 300 °C was about 85 times two measured ones, which traps may lower. Models of films' anneals and transistors' drift that were built on like calculations have missed their tests against measurements.", "cell": {"name": "cell 5", "atoms": "In36 Ga36 O108", "side_Å": 13.21, "film's_density_g/cm³": 6.02, "defects_per_cm³": "4e+20"}, "search": "480 relaxations and 384 tried hops (24 of them in the last stage) gave 350 minima and 302 saddles that were kept. Of those, 7 sites and 17 tops were converged at 540 eV and kept, which in r²SCAN at 300 °C have 96% of the defect's time and 54% of the resistance. The main ones are given.", "lowest_sites": [{"site": "O 86 (In2Ga)", "hydrogen": [{"nearest_O_Å": 0.975, "next_O_Å": 2.02, "between_those_O_Å": 2.89, "nearest_O's_metals": "Ga at 2.10 Å (5 O), In at 2.19 Å (6 O), In at 2.28 Å (6 O)", "Bader_charge_e": 0.6}], "film's_change": {"furthest_move": "In by 0.54 Å", "move_over_0.5_Å": "1 In and 1 O", "bonds_broken": "1 In–O", "bonds_made": "2 In–O"}, "over_the_lowest_eV": {"r²SCAN": 0.0, "HSE06": 0.0, "DD-PBE0": 0.0, "HISS": 0.0, "HSE06, relaxed": 0.0}, "share_of_the_defect's_time_in_r²SCAN": {"100 °C": "35%", "400 °C": "18%"}}, {"site": "O 86 (In2Ga)", "hydrogen": [{"nearest_O_Å": 0.976, "next_O_Å": 2.01, "between_those_O_Å": 2.89, "nearest_O's_metals": "Ga at 2.10 Å (5 O), In at 2.17 Å (6 O), In at 2.29 Å (6 O)", "Bader_charge_e": 0.6}], "film's_change": {"furthest_move": "Ga by 0.72 Å", "move_over_0.5_Å": "1 Ga, 1 In and 1 O", "bonds_broken": "1 In–O and 1 Ga–O", "bonds_made": "2 In–O and 2 Ga–O"}, "over_the_lowest_eV": {"r²SCAN": 0.02, "HSE06": 0.03, "DD-PBE0": 0.03, "HISS": 0.04, "HSE06, relaxed": 0.03}, "share_of_the_defect's_time_in_r²SCAN": {"100 °C": "4%", "400 °C": "3%"}}, {"site": "O 86 (In2Ga)", "hydrogen": [{"nearest_O_Å": 0.974, "next_O_Å": 2.06, "between_those_O_Å": 2.9, "nearest_O's_metals": "Ga at 2.07 Å (5 O), In at 2.20 Å (6 O), In at 2.30 Å (6 O)", "Bader_charge_e": 0.6}], "film's_change": {"furthest_move": "O by 0.36 Å", "bonds_made": "1 In–O"}, "over_the_lowest_eV": {"r²SCAN": 0.04, "HSE06": 0.06, "DD-PBE0": 0.06, "HISS": 0.05, "HSE06, relaxed": 0.07}, "share_of_the_defect's_time_in_r²SCAN": {"100 °C": "44%", "400 °C": "38%"}}], "lowest_way_across_in_r²SCAN": {"steps": 12, "sites": "O 72 (In2Ga), O 76 (In3), O 176 (InGa3), O 86 (In2Ga), O 80 (In3), O 163 (In2Ga), O 113 (In2Ga), O 72 (In2Ga)"}, "limiting_steps": [{"step": "the proton moves to another O", "top": "a saddle", "sites": ["In2Ga", "In2Ga"], "H_moves_Å": 1.27, "film's_change": {"furthest_move": "O by 0.75 Å", "move_over_0.5_Å": "2 O and 1 Ga", "bonds_broken": "2 Ga–O", "bonds_made": "1 In–O and 1 Ga–O"}, "hydrogen": [{"nearest_O_Å": 1.164, "next_O_Å": 1.35, "between_those_O_Å": 2.51, "nearest_O's_metals": "Ga at 1.90 Å (4 O), In at 2.29 Å (5 O), In at 2.37 Å (6 O)", "Bader_charge_e": 0.6}], "atoms_within_3.5_Å_of_the_moving_H_xyz": "H 0.00 0.00 0.00; O -0.76 -0.46 -0.75; O 0.80 0.71 0.82; Ga -1.95 0.98 -0.39; In 2.43 0.34 -0.43; O -1.59 1.39 1.39; O 1.98 -1.72 -0.02; O 1.48 0.84 -2.25; Ga 0.12 2.46 1.42; In 0.66 -2.42 1.44; In 0.09 -0.49 -2.96; O -1.36 -1.82 1.98; Ga -1.94 -0.09 2.48; In -1.29 -2.63 -1.24; O -1.60 2.15 -1.75", "imaginary_wavenumber_cm⁻¹": 870, "over_the_lowest_site_eV": {"r²SCAN": 1.32, "HSE06": 1.53, "DD-PBE0": 1.6, "HISS": 1.92, "HSE06, relaxed": 1.53}, "prefactor_from_r²SCAN's_lowest_site_THz": {"100 °C": 68000.0, "200 °C": 20000.0, "300 °C": 9800.0, "400 °C": 6100.0}, "share_of_the_network's_resistance_in_r²SCAN": {"100 °C": "40%", "400 °C": "11%"}, "sets_the_barrier_in": ["r²SCAN"]}, {"step": "the proton moves to another O", "top": "a saddle", "sites": ["InGa3", "In3"], "H_moves_Å": 2.39, "film's_change": {"furthest_move": "O by 0.54 Å", "move_over_0.5_Å": "2 O", "bonds_made": "2 In–O"}, "hydrogen": [{"nearest_O_Å": 1.151, "next_O_Å": 1.32, "between_those_O_Å": 2.47, "nearest_O's_metals": "In at 2.11 Å (4 O), In at 2.17 Å (5 O), In at 2.22 Å (6 O)", "Bader_charge_e": 0.61}], "atoms_within_3.5_Å_of_the_moving_H_xyz": "H 0.00 0.00 0.00; O 1.07 -0.39 -0.19; O -1.23 0.46 0.12; Ga -1.73 -0.85 1.33; In 1.44 1.42 -1.21; In 0.22 -2.11 -1.21; O -0.72 -2.24 0.73; O 0.45 2.16 1.49; O -0.35 -0.85 -2.70; O -0.29 2.54 -1.27; Ga -1.01 2.68 0.42; In 2.52 -1.08 1.34; Ga 0.18 1.00 2.94; O 1.41 -0.32 2.91; O -1.28 -0.28 3.04; Ga -3.19 0.87 -0.46", "imaginary_wavenumber_cm⁻¹": 665, "over_the_lowest_site_eV": {"r²SCAN": 1.2, "HSE06": 1.3, "DD-PBE0": 1.34, "HISS": 1.51, "HSE06, relaxed": 1.29}, "prefactor_from_r²SCAN's_lowest_site_THz": {"100 °C": 3900.0, "200 °C": 1700.0, "300 °C": 1000.0, "400 °C": 700.0}, "share_of_the_network's_resistance_in_r²SCAN": {"100 °C": "24%", "400 °C": "17%"}}, {"step": "the proton moves to another O", "top": "a saddle", "sites": ["In2Ga2", "In2Ga"], "H_moves_Å": 2.84, "film's_change": {"furthest_move": "In by 0.48 Å", "bonds_made": "1 In–O"}, "hydrogen": [{"nearest_O_Å": 1.11, "next_O_Å": 1.33, "between_those_O_Å": 2.34, "nearest_O's_metals": "Ga at 1.95 Å (4 O), Ga at 2.03 Å (5 O), In at 2.21 Å (6 O)", "Bader_charge_e": 0.61}], "atoms_within_3.5_Å_of_the_moving_H_xyz": "H 0.00 0.00 0.00; O 0.92 0.10 -0.61; O -0.53 -0.26 1.19; Ga 1.32 -0.96 1.07; Ga 0.31 1.80 -1.31; O -1.36 -1.56 -1.60; In -2.31 -1.28 0.29; O -1.39 1.64 -1.81; In 1.89 -0.60 -2.47; In -0.92 1.04 2.87; O 2.23 0.06 2.32; O 2.23 -2.37 0.15; O 1.01 3.13 -0.33; O -3.29 0.53 0.23; O 1.03 -2.22 2.44; O -1.42 -3.05 0.90; O 1.79 1.69 -2.47", "imaginary_wavenumber_cm⁻¹": 576, "over_the_lowest_site_eV": {"r²SCAN": 1.35, "HSE06": 1.42, "DD-PBE0": 1.45, "HISS": 1.6, "HSE06, relaxed": 1.43}, "prefactor_from_r²SCAN's_lowest_site_THz": {"100 °C": 1300.0, "200 °C": 560.0, "300 °C": 330.0, "400 °C": 230.0}, "share_of_the_network's_resistance_in_r²SCAN": {"100 °C": "1%", "400 °C": "6%"}}, {"step": "the proton turns on its O", "top": "a saddle", "sites": ["In2Ga"], "H_moves_Å": 2.43, "film's_change": {"furthest_move": "O by 0.58 Å", "move_over_0.5_Å": "1 O"}, "hydrogen": [{"nearest_O_Å": 0.961, "next_O_Å": 2.29, "between_those_O_Å": 3.03, "nearest_O's_metals": "Ga at 1.96 Å (5 O), In at 2.12 Å (5 O)", "Bader_charge_e": 0.54}], "atoms_within_3.5_Å_of_the_moving_H_xyz": "H 0.00 0.00 0.00; O -0.48 0.70 0.45; In 1.67 -1.53 -0.02; O 1.64 -0.02 -1.60; Ga 0.83 1.49 1.69; O 1.65 -0.42 1.69; In -1.74 1.17 -1.18; O 0.51 -2.27 -1.62; O -1.08 0.08 -2.89; O -1.98 -2.42 0.26; Ga 0.80 -1.05 -2.98; O 0.54 -3.31 0.75", "imaginary_wavenumber_cm⁻¹": 535, "over_the_lowest_site_eV": {"r²SCAN": 1.32, "HSE06": 1.36, "DD-PBE0": 1.38, "HISS": 1.51, "HSE06, relaxed": 1.35}, "prefactor_from_r²SCAN's_lowest_site_THz": {"100 °C": 320.0, "200 °C": 270.0, "300 °C": 250.0, "400 °C": 240.0}, "share_of_the_network's_resistance_in_r²SCAN": {"100 °C": "1%", "400 °C": "4%"}, "sets_the_barrier_in": ["HSE06", "HSE06, relaxed"]}, {"step": "the proton moves to another O", "top": "a saddle", "sites": ["In2Ga", "In2Ga"], "H_moves_Å": 1.54, "film's_change": {"furthest_move": "In by 0.76 Å", "move_over_0.5_Å": "1 In", "bonds_broken": "3 In–O", "bonds_made": "1 In–O and 1 Ga–O"}, "hydrogen": [{"nearest_O_Å": 1.206, "next_O_Å": 1.23, "between_those_O_Å": 2.44, "nearest_O's_metals": "Ga at 1.96 Å (5 O), In at 2.09 Å (5 O), In at 2.48 Å (6 O)", "Bader_charge_e": 0.62}], "atoms_within_3.5_Å_of_the_moving_H_xyz": "H 0.00 0.00 0.00; O 0.64 0.78 -0.67; O -0.64 -0.79 0.70; In 0.23 -0.27 2.50; Ga 1.79 1.80 0.54; Ga -2.33 -1.02 -0.60; In -0.56 1.38 -2.27; O 2.64 -0.10 0.68; In 2.33 -0.98 -1.15; O 1.02 1.63 2.20; O -1.37 -2.60 -0.93; In -0.14 -2.99 0.80; O -3.05 0.32 0.48; O -2.27 0.11 -2.14; O 1.53 -2.90 -0.39", "imaginary_wavenumber_cm⁻¹": 696, "over_the_lowest_site_eV": {"r²SCAN": 1.27, "HSE06": 1.34, "DD-PBE0": 1.39, "HISS": 1.59, "HSE06, relaxed": 1.32}, "prefactor_from_r²SCAN's_lowest_site_THz": {"100 °C": 2700.0, "200 °C": 980.0, "300 °C": 530.0, "400 °C": 350.0}, "share_of_the_network's_resistance_in_r²SCAN": {"100 °C": "0%", "400 °C": "1%"}, "sets_the_barrier_in": ["DD-PBE0", "HISS"]}], "long-range_barrier_eV": {"r²SCAN": 1.32, "HSE06": 1.36, "DD-PBE0": 1.39, "HISS": 1.59, "HSE06, relaxed": 1.35}, "its_range_across_methods": {"eV": 0.27, "percent_of_their_mean": 19}, "that_barrier_plus_the_lowest_site's_formation_energy_eV": {"r²SCAN": 0.06, "HSE06": 0.23, "DD-PBE0": 0.64, "HISS": 0.78, "HSE06, relaxed": 0.26}, "level_(+1/−1)_between_the_lowest_forms,_with_H⁻_alone_at_−1,_from_the_conduction_edge_eV": {"r²SCAN": 1.15, "HSE06": 0.99, "DD-PBE0": 0.58, "HISS": 0.58, "HSE06, relaxed": 0.96}, "that_level_with_the_lower_of_H⁻_and_a_hydroxyl_beside_two_trapped_electrons_eV": {"r²SCAN": 0.84, "HSE06": 0.66, "DD-PBE0": 0.29, "HISS": 0.46, "HSE06, relaxed": 0.63}, "methods_agree_on_that_one's_sign": true, "note_on_it": "In r²SCAN it rests on a shallow trap, whose electrons the band may take in a larger cell.", "diffusivity": {"100 °C": {"log10_of_D_in_cm²/s": {"r²SCAN": -16.0, "HSE06": -17.9, "DD-PBE0": -18.4, "HISS": -20.5, "HSE06, relaxed": -17.9}, "range_in_decades": 4.4, "log10_of_D_at_the_edge": "the same", "proton's_over_deuteron's_in_r²SCAN": 2.6}, "200 °C": {"log10_of_D_in_cm²/s": {"r²SCAN": -13.0, "HSE06": -14.3, "DD-PBE0": -14.7, "HISS": -16.3, "HSE06, relaxed": -14.2}, "range_in_decades": 3.3, "log10_of_D_at_the_edge": "the same", "proton's_over_deuteron's_in_r²SCAN": 1.9}, "300 °C": {"log10_of_D_in_cm²/s": {"r²SCAN": -11.0, "HSE06": -11.9, "DD-PBE0": -12.2, "HISS": -13.5, "HSE06, relaxed": -11.8}, "range_in_decades": 2.5, "log10_of_D_at_the_edge": "the same", "proton's_over_deuteron's_in_r²SCAN": 1.6}, "400 °C": {"log10_of_D_in_cm²/s": {"r²SCAN": -9.6, "HSE06": -10.2, "DD-PBE0": -10.5, "HISS": -11.6, "HSE06, relaxed": -10.2}, "range_in_decades": 2.0, "log10_of_D_at_the_edge": "the same", "proton's_over_deuteron's_in_r²SCAN": 1.4}}, "Arrhenius_fit_of_D": {"activation_energy_eV": {"r²SCAN": 1.06, "HSE06": 1.28, "DD-PBE0": 1.32, "HISS": 1.47, "HSE06, relaxed": 1.28}, "log10_of_D0_in_cm²/s": {"r²SCAN": -1.7, "HSE06": -0.6, "DD-PBE0": -0.5, "HISS": -0.6, "HSE06, relaxed": -0.5}}, "notes": ["The defect was undone at 70 minima of charge +1, and the film gained under 0.05 eV at each.", "At 2 of the converged sites and tops the run in relaxed HSE06 failed or moved away, so the HSE06 single point stands in, plus the others' mean change on relaxing."], "run_times": ["rough r²SCAN relaxations of a search, in our DFT code, 65 runs (180 atoms): 48 to 236 s each on 4 vCPUs (AMD EPYC, Intel Xeon).", "rough r²SCAN searches for saddles, from guesses or nudged elastic bands, with their descents, in our DFT code, 120 runs (181 atoms): 719 to 5,464 s each on 4 vCPUs (AMD EPYC, Intel Xeon).", "rough r²SCAN searches for saddles, from guesses or nudged elastic bands, with their descents, in our DFT code, 24 runs (181 atoms): 91 to 590 s each on 8 vCPUs (AMD EPYC, Intel Xeon).", "rough r²SCAN relaxations of a search, in our DFT code, 11 runs (180 atoms): 32 to 112 s each on 8 vCPUs (AMD EPYC, Intel Xeon).", "r²SCAN relaxation and single point, in our DFT code, 7 runs (181 atoms): 12 to 15 s each on one H200.", "single points in HSE06, DD-PBE0, HISS, with the search for lower states, in our DFT code, 17 runs (181 atoms): 38 to 55 s each on one H200.", "HSE06 relaxation and single point, in our DFT code, 7 runs (181 atoms): 22 to 31 s each on one H200.", "the whole cell's rough r²SCAN force constants, by finite differences, in our DFT code, 16 runs (181 atoms): 126 to 158 s each on one H200.", "r²SCAN saddle search and single point, in our DFT code, 10 runs (181 atoms): 13 to 14 s each on one H200.", "HSE06 saddle search and single point, in our DFT code, 8 runs (181 atoms): 30 to 33 s each on one H200.", "HSE06 saddle search and single point, in our DFT code, 7 runs (181 atoms): 33 to 41 s each on one H100.", "the whole cell's rough r²SCAN force constants, by finite differences, in our DFT code, 8 runs (181 atoms): 141 to 192 s each on one H100.", "the molecule H₂ in each method, in our DFT code (2 atoms): 149 s on 8 vCPUs (AMD EPYC).", "r²SCAN saddle search and single point, in our DFT code, 7 runs (181 atoms): 295 to 905 s each on 8 vCPUs (AMD EPYC, Intel Xeon).", "single points in HSE06, DD-PBE0, HISS, with the search for lower states, in our DFT code, 7 runs (181 atoms): 40 to 59 s each on one H100."]}